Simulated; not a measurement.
{"formula": "V0.5Ir0.5O2", "space_group": "P4_2/mnm", "property": "random alloy", "of": {"alloy": "V1-xIrxO2", "x": 0.5}, "method": {"name": "r²SCAN+U (U = 1 eV on V) on a special quasirandom cell of 48 atoms, at 0 K and without the entropy of mixing", "program": "The DFT code, and icet 4.0 for the arrangement", "known_error": "We have no test on such alloys, and in our tests on eight alloys of two metals, the mixing energy missed the measured or fitted one by 17 meV per atom on average, and by 48 in Cu–Au."}, "notes": ["r²SCAN+U can choose the wrong magnetic order for an end member, or give one to a crystal that really has none.", "Spin–orbit coupling is left out, though it is strong on Ir, and can change or remove the moments, and with them the order and any gap.", "The distances are means over each shared site's 6 nearest atoms.", "The formation energy is relative to fcc Ir, V's fitted energy and O₂'s fitted energy."], "caution": "Some of these results are doubtful; see the notes after them.", "values": {"mixing_energy_meV_per_atom": 12.7, "interaction_parameter_eV_per_shared_site": 0.152, "formation_energy_eV_per_atom": -1.74, "net_spin_moment_μB_per_atom": 0.25, "mean_sizes_of_spin_moments_in_atomic_spheres_μB": {"Ir": 0.21, "V": 0.94}, "density_g_per_cm3": 8.27, "volume_Å3_per_atom": 10.28, "volume_above_vegards_law_percent": 0.4, "mean_nearest_neighbour_distances_Å": {"V–O": 1.94, "Ir–O": 1.98}}, "structure": {"cell": {"a": 4.482, "c": 3.07}, "sites": [[{"V": 0.5, "Ir": 0.5}, "2a", 0, 0, 0], ["O", "4f", 0.3034, 0.3034, 0]], "relaxed_in": "r²SCAN+U", "starting_structure": "one between the relaxed VO2 and IrO2, both begun in the structure of VO2, which is a calculated one from the Materials Project"}, "ground_state": {"method": "r²SCAN+U", "program": "dft", "energy_above_hull_meV_per_atom": 13}, "notes_on_the_results": {"notes": ["The cell has no gap in r²SCAN+U, so HSE06 wasn't run.", "The mixing energy takes the end members on the cell's own k-points, and would be 12.7 meV per atom with them on their usual meshes. In our tests on small cells of metals, the k-points left errors of up to 4 meV per atom in the mixing energy.", "The cell's spins were started in the ferromagnetic order that was found for VO2, with its ions' orbitals filled as in the end members. No other start was tried, so a lower state may exist, and a real alloy's spins may be disordered. The mixing energy is taken from each end member's own lowest state, which for IrO2 has no moments.", "The cell comes out as a metal with its U, which suits insulators: a U favours moments, and an order of charges or orbitals that would open a gap can be missed.", "A U can give moments to a compound with one d electron that really has none, as it does the metal SrVO₃, and VO₂, whose ions really pair. An end member here has similarly small moments, so the alloy's values may share that doubt.", "The structure is the supercell's average, in VO2's symmetry, and the atoms lie up to 0.05 Å from its sites. A learned potential took the relaxation's first steps, and DFT finished it.", "Another structure of this formula, one built by analogy with a form of CrIrO₄, in space group Cmmm, lies 11 meV per atom above the crystal."]}, "run_times": {"this_property": ["r²SCAN+U single point, 25 runs: from 2 s (6 atoms, 300 k-points, light settings) to 67 s (24 atoms, 100 k-points, spin-polarised, light settings) on 4 vCPUs, summing to 8.5 min.", "r²SCAN+U single point, 8 runs (spin-polarised): from 7 s (24 atoms, 80 k-points, light settings) to 83 s (24 atoms, 384 k-points) on 16 vCPUs (AMD EPYC), summing to 3.2 min.", "r²SCAN+U single point (48 atoms, 192 k-points, spin-polarised): 6.5 min on 32 vCPUs (AMD EPYC).", "r²SCAN+U search for the lowest filling of the orbitals, 2 runs (spin-polarised, light settings): 24 s (24 atoms, 18 k-points) and 33 s (6 atoms, 54 k-points) on 4 vCPUs (AMD EPYC).", "r²SCAN+U relaxation, 3 runs (6 atoms): from 16 s (648 k-points, 6 steps) to 26 s (300 k-points, spin-polarised, 7 steps) on 4 vCPUs (AMD EPYC), summing to 60 s.", "r²SCAN+U relaxation, 4 runs (spin-polarised): from 27 s (12 atoms, 160 k-points, 6 steps) to 23 min (48 atoms, 72 k-points, 7 steps) on 16 vCPUs (AMD EPYC), summing to 28 min.", "r²SCAN+U single point with band energies, 2 runs (12 atoms, 330 k-points, spin-polarised): 15 s (bands at 197 k-points) and 15 s (bands at 34 k-points) on 16 vCPUs (AMD EPYC).", "r²SCAN+U single point with band energies (12 atoms, 330 k-points, bands at 7 k-points, spin-polarised): 56 s on 4 vCPUs (AMD EPYC).", "The learned potential PET-MAD, first guess at the structure, which DFT may not use (24 atoms): 11 s on 4 vCPUs (Intel Xeon).", "r²SCAN single point, 4 runs: from 11 s (6 atoms, 1,440 k-points) to 84 s (24 atoms, 40 k-points, spin-polarised) on 4 vCPUs (AMD EPYC), summing to 3.1 min.", "r²SCAN single point, 12 runs: from 5 s (24 atoms, 162 k-points, light settings) to 96 s (48 atoms, 81 k-points, spin-polarised, light settings) on 16 vCPUs (AMD EPYC), summing to 5.7 min.", "r²SCAN relaxation, 7 runs (24 atoms): from 28 s (144 k-points, 4 steps) to 2.9 min (144 k-points, spin-polarised, 6 steps) on 16 vCPUs, summing to 8.9 min.", "r²SCAN single point with band energies (6 atoms, 1,440 k-points, bands at 526 k-points): 7 s on 16 vCPUs (AMD EPYC).", "The learned potential PET-OMat, relaxations of the shaken end members, with the choice of their supercell (48 atoms): 21 s on 4 vCPUs (Intel Xeon).", "icet and the learned potential PET-OMat, search for a special quasirandom structure, and its relaxation to start DFT from (48 atoms): 20 s on 4 vCPUs (Intel Xeon).", "Together these used 17 vCPU-hours.", "Its runs, timed or not, include those on its pure end members."]}}